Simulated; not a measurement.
{"formula": "CoNi2InC", "space_group": "P4/mmm", "property": "orbital make-up of the electronic states", "method": {"name": "r²SCAN, with Löwdin's projections of the states", "program": "our DFT code", "known_error": "In our tests on 61 crystals, our DFT code and VASP agreed within 0.05 eV on a centre and 1 point on a share nine times in ten, but another choice of orbitals often changes a share by 10 to 60% of itself, and typically moves a centre by 0.1 eV, or by 0.3 for an early metal's d and 0.7 for a metal's p."}, "notes": ["Our DFT code projects the states on free atoms' orbitals, made orthogonal by Löwdin's method, and our own script averages over energy, so counts and shares are approximate.", "A shell's centre is the mean energy of the middle 80% of its filled states, over all its element's atoms, and its marks are the means around their 10% and 90% points. Its count includes its share of the bonds, so a formally empty shell has one too.", "Energies are from the Fermi level, and states are counted down to −12 eV, or −17 for In 5s, In 5p and C 2p. A shell may have gaps between its marks, so its centre is a mean and needn't be a level. Weight in a distant band can pull a mark far out, and the centre too.", "Densities of states are of both spins, and are converged to about 5%, except beside narrow peaks and in dips. Those at the Fermi level are averaged over about 0.1 eV, so beside a steep edge they take in its tail.", "The rest of the states lies in shells that aren't named, such as most elements' outer s, or in no orbital, as between the atoms. Most metals' empty p shells aren't projected on, so their neighbours' counts and shares take in part of that weight.", "These states are calculated without spin–orbit coupling, which would split In 5p.", "The remaining notes are on the crystal's structure and ground state.", "r²SCAN puts the magnetic metals Cr, Fe and Co too low in energy beside many of their compounds, so one that has been made can seem unstable, most of all where that element is among its competing phases.", "r²SCAN can give a metal moments that are too large, or that the real one lacks, and can choose the wrong order."], "values": {"filled_shells": {"Co 3d": {"electrons_per_atom": 7.8, "centre_eV": -2.38, "lower_mark_eV": -5.0, "upper_mark_eV": -0.8}, "Ni 3d": {"electrons_per_atom": 8.8, "centre_eV": -2.31, "lower_mark_eV": -4.6, "upper_mark_eV": -0.9}, "In 5s": {"electrons_per_atom": 1.2, "centre_eV": -7.17, "lower_mark_eV": -8.7, "upper_mark_eV": -4.2}, "In 5p": {"electrons_per_atom": 2.4, "centre_eV": -4.14, "lower_mark_eV": -8.4, "upper_mark_eV": -1.7}, "C 2p": {"electrons_per_atom": 3.5, "centre_eV": -5.57, "lower_mark_eV": -7.8, "upper_mark_eV": -2.2}}, "states_at_the_fermi_level_per_eV_per_atom": 0.43, "mean_states_per_eV_per_atom_in_ranges_from_the_fermi_level": {"−1.5 to 0 eV": 0.89, "−0.3 to 0 eV": 0.37, "0 to 0.3 eV": 0.51, "0 to 1.5 eV": 0.4}, "shares_at_the_fermi_level_percent": {"Ni 3d": 38, "Co 3d": 36, "C 2p": 13, "In 5p": 6, "In 5s": 2, "the rest": 4}, "states_at_the_fermi_level_per_eV_per_atom_of_its_element": {"Co 3d": 0.78, "Ni 3d": 0.41, "In 5s": 0.045, "In 5p": 0.14, "C 2p": 0.29}}, "structure": {"cell": {"a": 3.857, "c": 3.796}, "sites": [["Co", "1a", 0, 0, 0], ["Ni", "2e", 0, 0.5, 0.5], ["In", "1c", 0.5, 0.5, 0], ["C", "1b", 0, 0, 0.5]], "relaxed_in": "r²SCAN", "starting_structure": "a calculated one from the Alexandria database"}, "ground_state": {"method": "r²SCAN", "program": "our DFT code", "energy_above_hull_meV_per_atom": 98, "magnetic_order": "ferromagnetic"}, "notes_on_the_results": {"notes": ["Within 1.5 eV of the Fermi level the density of states, per eV and atom and averaged over about 0.1 eV, is highest (1.82) at the lower end of that range. Within 1.5 eV of the Fermi level it is lowest (0.27) at +1.25 eV."]}, "run_times": {"this_property": ["Our DFT code, r²SCAN single point with density of states (5 atoms, 9×9×9 k-mesh, 17×17×17 k-mesh for the density of states, spin-polarised): 22 s on 16 vCPUs (AMD EPYC)."]}}